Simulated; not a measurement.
{"formula": "Rb3Mo2Cl9", "space_group": "P6_3/mmc", "property": "magnetic ground state among collinear orders", "method": {"name": "r²SCAN+U+rVV10 (U = 2.7 eV on Mo)", "program": "dft", "known_error": "On oxides and halides with a U in our tests, it told rightly whether a magnet has a net moment or is an antiferromagnet in 158 of 184, missed measured ordered moments by 0.3 μB on average, and gave an order to 10 of 11 that really have none. Its competing phases and elements may have used one too. Put on one zero, their energies agreed within 0.13 meV per atom in nine of ten, but about one magnetic run in fifty ended in another state."}, "notes": ["The moments are spins alone, and a site's is that within a sphere whose radius is about 0.4 of its atom's shortest bond. That holds only a third to three quarters of a 4d or 5d ion's spin."], "caution": "Some of these results are doubtful; see the notes after them.", "values": {"magnetic_order": "antiferromagnetic", "kind_of_order_is_decided_in_this_method": true, "net_moment_μB_per_formula_unit": 0.0, "site_moments_μB": {"Mo": [2.03, -2.03]}, "list_of_orders_from_another_structure_or_filling": [{"order": "the ground state's order (spins opposed in all of the Mo–Mo pairs at 3.14 Å and 2/3 at 7.04 Å)", "energy_meV_per_magnetic_atom": -797}, {"order": "spins opposed in all of the Mo–Mo pairs at 3.14 Å and 5/9 at 7.04 Å", "energy_meV_per_magnetic_atom": -796}, {"order": "spins opposed in all of the Mo–Mo pairs at 3.14 Å and 1/3 at 7.04 Å", "energy_meV_per_magnetic_atom": -796}, {"order": "spins opposed in all of the Mo–Mo pairs at 3.14 Å and none at 7.04 Å", "energy_meV_per_magnetic_atom": -794}, {"order": "parallel spins (1.4 μB on Mo)", "energy_meV_per_magnetic_atom": 0}]}, "structure": {"cell": {"a": 7.033, "c": 17.808}, "sites": [["Rb", "2b", 0, 0, 0.25], ["Rb", "4f", "1/3", "2/3", 0.0692], ["Mo", "4f", "1/3", "2/3", 0.6617], ["Cl", "6h", 0.5024, 1.0048, 0.25], ["Cl", "12k", 0.1689, 0.3378, 0.5875]], "relaxed_in": "r²SCAN+U+rVV10 (U = 2.7 eV on Mo)", "starting_structure": "a measured one from the Crystallography Open Database"}, "ground_state": {"method": "r²SCAN+U+rVV10", "program": "dft", "energy_above_hull_meV_per_atom": 0}, "notes_on_the_results": {"notes": ["By their coarse meshes of k-points, the list's energies can be several meV off.", "The runs in the list of orders had another structure, spin state or filling of the orbitals than the ground state, so their energies don't measure the coupling of its spins.", "Spins are opposed in all of the Mo–Mo pairs at 3.14 Å. The spins form alternating (102) layers, 1.7 Å apart.", "This is the lowest state found from 18 collinear starts. The list's distances and energies, per Mo, are from rougher runs with fewer k-points, on one structure close to the final one. With the two compared states relaxed and with the full k-points, this state lies 60 meV per Mo below parallel spins. The list leaves out further states, from −1.0 up.", "Parallel spins gain 474 meV per Mo when they are relaxed from the opposed order's symmetrised structure and larger moments. That shifts atoms by up to 0.20 Å, and the gain includes any tilts or other moves that come with it. The comparison of the orders is with that state.", "The gap in r²SCAN+U+rVV10 may be too narrow, but a U on Mo or W can also open a gap in a crystal that is really a metal.", "A U works against bonds between atoms of Mo or W, and favours moments in their place: in our tests with r²SCAN, it removed the pairs of MoO₂'s measured structure, and took the real La₂Mo₂O₇ from 9 to 67 meV per atom above the hull. Here such atoms have moments and lie near enough to bond, so those moments, the structure and any gap may be false, and the crystal may seem more stable than it is."]}}